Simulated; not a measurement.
{"material": "amorphous SiO₂/largely crystalline HfO₂ with an oxide layer of 75% Ac and 25% Eu", "family": "dipole layers between amorphous silica and largely crystalline hafnia", "design": {"dopant": "Eu", "codopant": "Ac", "share": 75}, "added_cations_1e14_per_cm2": {"Ac": 5.44, "Eu": 1.81}, "method": "Learned potentials made this structure. NEP89 quenched the two films, and PET-MAD relaxed them, and then, with every mass set to 25 u, melted the middle of the stack at 5000 K, held it at 3200 K for 4.5 ps, cooled it to 1400 K in 9 ps and then to 100 K, and relaxed it. r²SCAN in VASP at 420 eV (PAW, Γ point, dipole correction) then relaxed it for up to 12 steps, towards 0.12 eV/Å. Atoms tagged 0 stayed where the potentials put them, and those tagged 2 moved as one body. A threshold shift is the vacuum step of a blank, which is the same stack with a layer of HfO₂, less this stack's. The learned potential is poor for open 4f shells, so it melted Y in place of Eu, and only the DFT relaxation tells the two apart. There Eu is trivalent, with its 4f electrons held in the core, so their levels are left out of the gap. Our DFT code has no PAW file of Eu, Gd or Yb with 4f in the core, so VASP calculated these cells. The undoped ones are our DFT code's.", "check_against_measurements": "This method missed its check: for six elements, differences between mean shifts were 0.32 V off, where 0.25 was allowed and predicting no change gives 0.44. That supports a large change's direction, and not its size. The other quantities are unchecked. No measured shift was compared for Ac. No measured shift was compared for Eu.", "limits": "There is no silicon channel, gate metal or fixed charge, and the layer was put at the interface by hand. The potentials have no explicit long-range electrostatics. PET-MAD's energies favour large dipoles more than r²SCAN's do, so it probably exaggerates differences between layers. The slab's free faces can set its gap. The melt's height is fixed by an assumed volume for each oxide, which the added thickness mostly repeats.", "note": "This is one small glass. Its step scatters from glass to glass by 0.6 to 1.2 V, depending on the layer, so only the mean of many is a prediction. A state's shares are of its weight inside VASP's PAW spheres, and another division would give other shares.", "zero_of_the_shifts": "The blank only adds HfO₂ to HfO₂, which should shift nothing, yet its vacuum step lies 0.26 ± 0.05 V from that of the stack with no layer, for an unknown cause. So the zero of these shifts is unsure by about that much, and those from the blank were mostly more negative than the measured ones.", "threshold_shift_of_all_cells_V": {"mean": -0.591, "standard_error": 0.068, "cells": 127, "mean_from_the_stack_with_no_layer": -0.326}, "r2SCAN": {"vacuum_step_hafnia_less_silica_eV": -0.353, "slab_gap_eV": 3.191, "highest_filled_state_shares": {"O": 0.88, "Si": 0.0, "Hf": 0.04, "Eu": 0.05, "Ac": 0.04}, "lowest_empty_state_shares": {"O": 0.17, "Si": 0.0, "Hf": 0.82, "Eu": 0.0, "Ac": 0.01}, "threshold_shift_V": -1.24, "largest_force_left_eV_per_angstrom": 0.752, "dopants": {"Ac": {"effective_coordination_number": 5.6, "oxygen_bond_angstrom": 2.503, "share_of_its_oxygens_on_Si": 0.26, "share_of_its_oxygens_on_Hf": 0.7}, "Eu": {"effective_coordination_number": 5.13, "oxygen_bond_angstrom": 2.271, "share_of_its_oxygens_on_Si": 0.18, "share_of_its_oxygens_on_Hf": 0.73}}, "Si_O_Si_bridges": 44, "oxygens_on_one_Si": 8, "O_O_bonds": 0}, "structure_from_the_learned_potentials": {"cell_angstrom": [10.5, 10.5, 30.0], "elements": "O O O Si O O Si O O Si Si Si O O Si Si O Si O Si O Si Si Si O O Si O Si O O O Si Si O O Si O O Si O O Si O O O O O O O O O O Si O Si Si O O Si O O O O O O O O Si O O O O O O O Hf Hf Hf Hf Hf Hf O Hf O Hf O O O O Hf O Hf O O O Hf O O Hf O O O O O O Hf Hf O O O O Hf Hf O O O O O O O O O O Hf O O O O O Hf Hf Hf Hf O Hf O Hf O O O O O Hf O Eu O Ac Eu O O O O O Ac O O Ac O O O Ac Ac Ac", "tags": "10010000100000111011110111110010001010000100001011110011000110000111010121122221211111121222112222112211111121212121211121222121221122221212122111111111111111111111", "positions_angstrom": [[1.799, 0.697, 13.099], [1.394, 6.51, 7.586], [8.62, 4.161, 5.328], [9.59, 7.565, 11.167], [8.257, 10.079, 8.868], [5.277, 7.773, 5.8], [3.845, 8.242, 6.368], [9.301, 0.424, 6.767], [4.722, 8.144, 10.439], [4.896, 7.31, 9.079], [1.675, 0.043, 8.954], [8.517, 4.153, 8.456], [9.757, 8.275, 7.5], [2.667, 0.768, 7.917], [7.854, 10.028, 10.404], [7.33, 2.242, 11.216], [6.291, 2.101, 12.43], [6.628, 7.547, 6.654], [4.349, 5.787, 9.522], [2.556, 10.258, 12.042], [4.18, 2.958, 10.144], [6.443, 2.478, 14.033], [4.367, 3.67, 6.371], [5.218, 9.163, 11.598], [8.059, 9.557, 14.726], [8.995, 6.22, 11.888], [9.177, 4.719, 11.27], [10.418, 8.348, 12.339], [2.022, 5.938, 6.203], [6.277, 7.185, 8.221], [8.414, 8.635, 10.968], [3.202, 4.806, 6.237], [3.911, 0.792, 6.906], [8.727, 9.536, 7.418], [6.588, 2.327, 9.758], [3.847, 7.892, 7.972], [1.205, 7.902, 13.214], [3.892, 2.138, 5.948], [4.679, 3.568, 7.96], [0.535, 7.675, 8.306], [0.061, 2.708, 6.497], [8.348, 0.886, 11.213], [7.195, 4.681, 5.999], [7.486, 8.92, 6.586], [1.434, 8.998, 8.55], [0.747, 5.16, 5.486], [0.951, 8.411, 14.72], [3.81, 9.864, 6.126], [10.464, 7.25, 9.827], [6.301, 10.03, 10.763], [5.581, 8.309, 12.916], [4.183, 10.352, 12.066], [7.202, 4.192, 7.537], [10.064, 4.243, 6.148], [8.386, 3.391, 11.749], [1.52, 4.776, 12.476], [5.148, 2.332, 8.889], [7.341, 6.294, 5.938], [0.371, 0.977, 8.753], [4.275, 4.554, 10.621], [2.089, 0.04, 10.516], [2.702, 7.331, 5.614], [9.688, 4.899, 7.599], [8.979, 2.593, 8.573], [5.714, 4.137, 5.521], [1.468, 6.311, 13.114], [1.546, 3.869, 13.797], [8.505, 4.946, 9.824], [9.943, 1.676, 7.621], [5.488, 4.816, 11.636], [5.21, 1.019, 7.902], [2.438, 8.666, 12.507], [10.032, 0.869, 24.672], [10.052, 9.91, 21.036], [3.399, 1.682, 20.814], [1.283, 3.262, 22.656], [3.036, 4.679, 23.137], [1.283, 2.017, 24.243], [8.289, 7.261, 24.247], [10.438, 1.596, 17.767], [6.535, 4.68, 23.136], [8.401, 3.901, 20.445], [3.026, 10.491, 15.898], [4.184, 6.343, 17.067], [8.694, 0.276, 18.613], [1.635, 9.209, 16.414], [6.621, 4.675, 21.005], [8.294, 8.511, 22.664], [8.192, 7.423, 17.503], [1.285, 5.79, 22.856], [10.036, 9.925, 23.15], [1.286, 8.511, 22.663], [1.432, 1.818, 20.72], [1.57, 3.384, 19.598], [10.039, 8.558, 24.626], [3.034, 8.56, 24.62], [8.284, 2.014, 24.242], [3.033, 3.312, 24.612], [1.271, 5.636, 18.174], [6.894, 1.621, 17.924], [10.034, 3.31, 24.617], [4.784, 0.541, 22.853], [10.138, 4.7, 21.09], [6.57, 10.327, 21.039], [5.649, 6.749, 15.817], [10.474, 7.105, 20.077], [4.318, 6.964, 20.64], [1.344, 5.392, 20.211], [4.786, 5.794, 22.848], [7.262, 2.239, 19.88], [6.532, 3.311, 24.607], [3.184, 5.011, 21.05], [3.032, 9.928, 23.146], [8.434, 0.582, 20.565], [3.039, 6.117, 24.665], [6.677, 10.41, 16.905], [8.286, 0.538, 22.857], [6.11, 4.037, 14.384], [2.449, 7.272, 20.236], [2.746, 9.778, 20.999], [3.034, 0.871, 24.668], [9.752, 2.129, 20.461], [1.282, 0.539, 22.858], [4.782, 3.267, 22.653], [6.534, 9.928, 23.145], [10.459, 0.172, 16.281], [6.536, 6.117, 24.664], [1.179, 2.626, 16.566], [8.29, 3.262, 22.655], [8.287, 5.79, 22.853], [9.85, 6.603, 18.196], [4.64, 10.445, 20.365], [4.783, 2.017, 24.237], [4.787, 7.264, 24.243], [10.035, 6.115, 24.669], [10.036, 4.677, 23.141], [6.003, 3.348, 17.525], [1.286, 7.262, 24.248], [5.103, 1.059, 18.832], [6.537, 8.559, 24.617], [1.12, 0.523, 19.115], [4.785, 8.516, 22.661], [6.532, 0.871, 24.666], [1.064, 8.866, 20.14], [0.271, 4.44, 11.477], [1.198, 4.735, 16.137], [4.69, 5.876, 18.954], [9.493, 0.517, 13.855], [8.594, 9.367, 16.891], [2.928, 4.762, 11.636], [4.837, 8.564, 19.698], [0.481, 8.555, 17.992], [8.699, 5.012, 18.805], [8.727, 2.545, 17.319], [2.954, 2.054, 14.858], [3.403, 4.996, 15.868], [7.949, 2.141, 14.502], [7.583, 4.821, 16.525], [3.127, 7.918, 16.694], [9.839, 5.68, 16.274], [5.318, 1.495, 14.707], [4.843, 5.89, 13.551], [4.771, 3.421, 19.904], [5.496, 9.543, 15.174]]}, "structure_after_r2SCAN": {"cell_angstrom": [10.5, 10.5, 30.0], "elements": "O O O Si O O Si O O Si Si Si O O Si Si O Si O Si O Si Si Si O O Si O Si O O O Si Si O O Si O O Si O O Si O O O O O O O O O O Si O Si Si O O Si O O O O O O O O Si O O O O O O O Hf Hf Hf Hf Hf Hf O Hf O Hf O O O O Hf O Hf O O O Hf O O Hf O O O O O O Hf Hf O O O O Hf Hf O O O O O O O O O O Hf O O O O O Hf Hf Hf Hf O Hf O Hf O O O O O Hf O Eu O Ac Eu O O O O O Ac O O Ac O O O Ac Ac Ac", "tags": "10010000100000111011110111110010001010000100001011110011000110000111010121122221211111121222112222112211111121212121211121222121221122221212122111111111111111111111", "positions_angstrom": [[1.848, 0.312, 12.988], [1.394, 6.51, 7.586], [8.62, 4.161, 5.328], [9.793, 7.659, 11.252], [8.257, 10.079, 8.868], [5.277, 7.773, 5.8], [3.845, 8.242, 6.368], [9.301, 0.424, 6.767], [4.881, 8.157, 10.429], [4.896, 7.31, 9.079], [1.675, 0.043, 8.954], [8.517, 4.153, 8.456], [9.757, 8.275, 7.5], [2.667, 0.768, 7.917], [8.046, 10.179, 10.444], [7.284, 2.376, 11.254], [6.332, 2.076, 12.506], [6.628, 7.547, 6.654], [4.404, 5.78, 9.45], [2.666, 9.944, 11.939], [4.106, 2.866, 10.076], [6.835, 2.343, 14.114], [4.367, 3.67, 6.371], [5.378, 9.12, 11.648], [8.896, 8.8, 14.237], [8.886, 6.406, 11.799], [9.061, 4.879, 11.245], [10.796, 8.105, 12.425], [2.022, 5.938, 6.203], [6.277, 7.185, 8.221], [8.992, 9.065, 11.124], [3.202, 4.806, 6.237], [3.911, 0.792, 6.906], [8.727, 9.536, 7.418], [6.557, 2.388, 9.771], [3.847, 7.892, 7.972], [1.581, 7.629, 13.292], [3.892, 2.138, 5.948], [4.679, 3.568, 7.96], [0.535, 7.675, 8.306], [0.061, 2.708, 6.497], [8.418, 1.137, 11.101], [7.195, 4.681, 5.999], [7.486, 8.92, 6.586], [1.434, 8.998, 8.55], [0.747, 5.16, 5.486], [1.635, 8.05, 14.829], [3.81, 9.864, 6.126], [10.497, 7.253, 9.824], [6.547, 9.948, 10.913], [5.724, 8.318, 12.982], [4.261, 10.301, 11.947], [7.202, 4.192, 7.537], [10.064, 4.243, 6.148], [8.192, 3.635, 11.776], [1.546, 4.638, 12.232], [5.148, 2.332, 8.889], [7.341, 6.294, 5.938], [0.371, 0.977, 8.753], [4.199, 4.507, 10.504], [2.136, -0.092, 10.477], [2.702, 7.331, 5.614], [9.688, 4.899, 7.599], [8.979, 2.593, 8.573], [5.714, 4.137, 5.521], [1.638, 6.004, 13.184], [1.743, 3.506, 13.343], [8.442, 5.019, 9.765], [9.943, 1.676, 7.621], [5.343, 4.631, 11.606], [5.21, 1.019, 7.902], [2.73, 8.344, 12.371], [11.18, 0.159, 24.01], [11.314, 9.394, 20.377], [4.468, 0.824, 20.184], [2.431, 2.552, 21.994], [4.183, 3.97, 22.475], [2.431, 1.307, 23.582], [9.437, 6.552, 23.585], [11.348, 1.348, 17.334], [7.683, 3.971, 22.474], [9.435, 3.207, 19.846], [3.634, 10.251, 15.29], [4.38, 6.228, 17.08], [9.677, -0.259, 18.0], [2.362, 9.243, 16.419], [7.66, 4.025, 20.399], [9.442, 7.801, 22.002], [8.915, 7.143, 17.778], [2.432, 5.08, 22.194], [11.184, 9.216, 22.488], [2.434, 7.802, 22.001], [2.543, 1.011, 19.996], [2.784, 2.686, 19.023], [11.187, 7.848, 23.964], [4.182, 7.85, 23.958], [9.432, 1.305, 23.58], [4.18, 2.602, 23.95], [2.158, 5.129, 17.658], [8.035, 1.182, 17.355], [11.181, 2.601, 23.955], [5.932, -0.168, 22.191], [11.254, 3.904, 20.448], [7.733, 9.55, 20.403], [5.985, 6.632, 15.907], [11.675, 6.378, 19.844], [5.544, 6.185, 20.001], [2.425, 4.662, 19.6], [5.934, 5.084, 22.186], [8.307, 1.534, 19.443], [7.68, 2.601, 23.946], [4.284, 4.422, 20.441], [4.18, 9.218, 22.484], [9.531, -0.101, 19.894], [4.187, 5.407, 24.003], [7.915, 10.162, 16.155], [9.434, -0.172, 22.195], [6.6, 3.928, 14.461], [3.709, 6.513, 19.202], [3.942, 8.947, 20.358], [4.182, 0.162, 24.006], [10.912, 1.461, 19.559], [2.43, -0.17, 22.197], [5.93, 2.558, 21.991], [7.682, 9.219, 22.483], [11.208, -0.095, 15.9], [7.684, 5.408, 24.002], [1.974, 2.436, 16.08], [9.438, 2.552, 21.993], [9.435, 5.081, 22.191], [10.62, 6.216, 18.012], [5.831, 9.661, 19.7], [5.931, 1.307, 23.576], [5.935, 6.554, 23.581], [11.183, 5.406, 24.007], [11.184, 3.967, 22.479], [6.977, 2.845, 17.255], [2.434, 6.553, 23.586], [6.232, 0.268, 18.179], [7.685, 7.85, 23.955], [2.35, -0.056, 18.192], [5.933, 7.806, 21.999], [7.68, 0.161, 24.004], [2.233, 8.039, 19.674], [0.13, 4.531, 11.429], [1.597, 4.577, 15.485], [5.792, 5.193, 18.293], [9.853, 0.193, 13.529], [9.58, 8.676, 16.29], [2.714, 4.766, 11.15], [6.043, 7.79, 19.072], [1.274, 7.998, 17.787], [9.57, 4.582, 18.473], [9.711, 2.297, 17.022], [3.466, 1.777, 14.214], [3.718, 5.298, 15.41], [8.36, 1.872, 14.278], [7.85, 4.964, 16.631], [3.959, 8.129, 16.922], [10.335, 5.688, 16.066], [5.782, 1.341, 14.834], [5.333, 5.818, 13.626], [5.731, 2.676, 19.306], [5.888, 9.277, 15.419]]}, "run_times": ["melt and quench of 2 cells with the learned potential PET-MAD, 64 runs (164 atoms): 3,180 to 7,196 s each on 4 vCPUs (AMD EPYC).", "r²SCAN relaxation in VASP, 128 runs (164 atoms): 1,221 to 12,076 s each on 16 vCPUs (AMD EPYC, Intel Xeon).", "HSE06 single point in VASP, 4 runs (164 atoms): 1,514 to 2,201 s each on 16 vCPUs (AMD EPYC)."]}